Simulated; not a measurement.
{"formula": "BaZnBi2", "space_group": "I4/mmm", "property": "Raman spectrum", "method": {"name": "harmonic modes at Γ, from force constants by displacements in r²SCAN+rVV10", "program": "The DFT code, with our own scripts for the modes and their symmetries", "known_error": "In our tests on 8 metals, half of 23 measured Raman lines were met within 2.1%, but three were 13 to 15% off; none of those crystals had an imaginary mode at Γ."}, "notes": ["Only a few kinds of bond are examined in naming a mode's motion, so it may also stretch others.", "The lines' areas aren't calculated.", "The k-points can move a metal's low modes far: in our tests a denser mesh raised one by half in one metal, and made a large imaginary one real in another.", "The vibrations are calculated without spin–orbit coupling, which can shift them with such heavy atoms."], "caution": "Some of these results are doubtful; see the notes after them.", "values": {"lines_allowed_by_symmetry": 6, "strongest_line_cm-1": null, "strongest_line_percent_of_area": null, "strongest_line_efficiency_1e-9_per_cm_per_sr": null, "total_efficiency_1e-9_per_cm_per_sr": null, "lines": [{"frequency_cm-1": 36, "symmetry": "Eg", "kinetic_energy_and_motion": "Bi 57%, Ba 30%"}, {"frequency_cm-1": 81, "symmetry": "Eg", "kinetic_energy_and_motion": "Ba 62%, Zn 26%"}, {"frequency_cm-1": 85, "symmetry": "A1g", "kinetic_energy_and_motion": "Bi 65%, Ba 35%"}, {"frequency_cm-1": 99, "symmetry": "A1g", "kinetic_energy_and_motion": "Ba 65%, Bi 35%"}, {"frequency_cm-1": 122, "symmetry": "B1g", "kinetic_energy_and_motion": "Zn 100%; stretches Zn–Bi"}, {"frequency_cm-1": 129, "symmetry": "Eg", "kinetic_energy_and_motion": "Zn 61%, Bi 32%; stretches Zn–Bi"}], "optical_modes_by_where_symmetry_allows_them": {"Raman": "2A1g + B1g + 3Eg", "infrared": "3A2u + 4Eu", "neither Raman nor infrared": "B2u"}}, "structure": {"cell": {"a": 4.608, "c": 23.812}, "sites": [["Ba", "4e", 0, 0, 0.1196], ["Zn", "4d", 0, 0.5, 0.25], ["Bi", "4c", 0, 0.5, 0], ["Bi", "4e", 0, 0, 0.3197]], "relaxed_in": "r²SCAN+rVV10", "starting_structure": "a calculated one from the Materials Project"}, "ground_state": {"method": "r²SCAN+rVV10", "program": "dft", "energy_above_hull_meV_per_atom": 1, "magnetic_order": "none"}, "notes_on_the_results": {"notes": ["In r²SCAN+rVV10 the crystal has no gap, so any laser would be in resonance.", "An imaginary frequency means that in r²SCAN+rVV10 the crystal would distort along that vibration. Moving the atoms along the vibration at 57i cm⁻¹ would lower the space group to Imm2 or Fmm2, or further, depending on how its components are combined.", "An imaginary mode, Eu at 57i cm⁻¹, isn't Raman-active, and so isn't among the lines.", "Its harmonic spectrum, by frozen waves, has a mode of 56i cm⁻¹ at Γ, so the crystal may distort at 0 K, and all of this is for the undistorted structure."]}, "run_times": {"this_property": ["r²SCAN+rVV10 finite-difference Γ-point phonons with their ground state (8 atoms, 512 k-points): 5.5 min on 16 vCPUs (AMD EPYC)."]}}